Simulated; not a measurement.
{"formula": "VPtGe", "space_group": "P2_1/m", "property": "Bader charges", "method": {"name": "r²SCAN, with Bader's analysis of the density", "program": "our DFT code", "known_error": "In our tests on over 100 crystals, our DFT code's and VASP's mean charges of an element differed by 0.01 e in the median, and by about 0.3 e at most, in perchlorates, where our DFT code's match a calculation with all the electrons."}, "notes": ["A Bader charge is not an oxidation state: in a salt it's usually smaller, and in an alloy it also counts how the atoms share the space.", "Our own script averages the atoms' charges, and gives any maximum of the density on a bond between two like atoms of a non-metal or metalloid to those atoms.", "Electrons between the atoms, as in an electride, count as an atom's unless the density has a maximum there.", "The values leave out spin–orbit coupling."], "caution": "The crystal's structure or ground state is in some doubt; see the notes after the results.", "structure": {"cell": {"a": 3.985, "b": 3.52, "c": 6.422, "beta": 100.19}, "sites": [["V", "2e", 0.245, 0.25, 0.4966], ["Pt", "2e", 0.8163, 0.25, 0.8329], ["Ge", "2e", 0.6682, 0.25, 0.1948]], "relaxed_in": "r²SCAN", "starting_structure": "a calculated one from the Alexandria database"}, "values": {"mean_charges_e": {"V": 0.9, "Pt": -1.0, "Ge": 0.09}, "mean_basin_volumes_Å3": {"V": 10.6, "Pt": 19.6, "Ge": 14.2}}, "ground_state": {"method": "r²SCAN", "program": "our DFT code", "energy_above_hull_meV_per_atom": 67, "magnetic_order": "antiferromagnetic"}, "notes_on_the_results": {"notes": ["The remaining notes are on the crystal's structure and ground state.", "The crystal lies 67 meV per atom above another structure of this formula, one built by analogy with a form of NbPtGe, in space group Pnma.", "Only some starts reach its moments, and DFT often gives such a metal moments that the real one lacks, so this one's may not be real."]}, "run_times": {"this_property": ["Our DFT code, r²SCAN single point with Bader charges (6 atoms, 960 k-points, spin-polarised): 67 s on 16 vCPUs (AMD EPYC)."]}}